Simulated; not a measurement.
{"formula": "CaPdIn4", "space_group": "Pmma", "property": "plasma frequency and Fermi velocity", "method": {"name": "r²SCAN", "program": "The DFT code and BoltzTraP2 26.3.1", "known_error": "In our tests on 28 metals, its plasma frequencies missed the measured ones by 13% in the median and were mostly too high, most of all in the magnets Fe and FeSn, at 1.7 and 2.6 times the measured."}, "notes": ["BoltzTraP2 interpolated the bands from 330 irreducible k-points. The sums over the Fermi surface are at 300 K, without spin–orbit coupling. The plasma frequency is Drude's, unscreened. All electrons are taken to have one mean free path λ, which isn't calculated. Correlations that make electrons heavier are left out."], "values": {"plasma_frequency_eV": 4.36, "rms_fermi_velocity_1e5_m_per_s": 7.18, "resistivity_times_mean_free_path_1e-16_ohm_m2": 20.0, "lowest_plasma_frequency_eV": 3.84, "highest_plasma_frequency_eV": 4.77, "resistivity_times_mean_free_path_along_best_axis_1e-16_ohm_m2": 18.0, "resistivity_times_mean_free_path_along_worst_axis_1e-16_ohm_m2": 24.1}, "structure": {"cell": {"a": 8.537, "b": 4.358, "c": 7.639}, "sites": [["Ca", "2e", 0.25, 0, 0.3935], ["Pd", "2e", 0.25, 0, 0.794], ["In", "2a", 0, 0, 0], ["In", "2f", 0.25, 0.5, 0.069], ["In", "4j", 0.0621, 0.5, 0.6854]], "relaxed_in": "r²SCAN", "starting_structure": "a calculated one from the Alexandria database"}, "ground_state": {"method": "r²SCAN", "program": "dft", "energy_above_hull_meV_per_atom": 59, "magnetic_order": "none"}, "notes_on_the_results": {"notes": ["The plasma frequency is 4.77 eV along b, 4.42 along a and 3.84 along c, with a root mean square of 4.36. On their own k-mesh, these sums have 0.33 states per eV and atom at the Fermi level.", "The resistivity times λ is 18.0 × 10⁻¹⁶ Ω m² along b, 18.9 along a and 24.1 along c, with a harmonic mean of 20.0.", "The remaining notes are on the crystal's structure and ground state.", "Another structure of this formula, one from the Materials Project in space group Cmcm, lies 48 meV per atom below the crystal."]}, "run_times": {"this_property": ["r²SCAN single point with band energies, 5 runs (12 atoms, 168 k-points): from 15 s (bands at 60 k-points) to 36 s (bands at 320 k-points) on 16 vCPUs (Intel Xeon), summing to 2.2 min.", "BoltzTraP2, band interpolation and Boltzmann transport, 3 runs (12 atoms, 7 bands): from 6 s (60 irreducible k-points) to 8 s (140 irreducible k-points) on 4 vCPUs (AMD EPYC), summing to 21 s.", "Together these used 36 vCPU-minutes."]}}